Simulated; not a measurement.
{"formula": "LaPd3As2", "space_group": "C2/m", "property": "plasma frequency and Fermi velocity", "method": {"name": "r²SCAN", "program": "The DFT code and BoltzTraP2 26.3.1", "known_error": "In our tests on 28 metals, its plasma frequencies missed the measured ones by 13% in the median and were mostly too high, most of all in the magnets Fe and FeSn, at 1.7 and 2.6 times the measured."}, "notes": ["BoltzTraP2 interpolated the bands from 1357 irreducible k-points. The sums over the Fermi surface are at 300 K, without spin–orbit coupling. The plasma frequency is Drude's, unscreened. All electrons are taken to have one mean free path λ, which isn't calculated. Correlations that make electrons heavier are left out."], "values": {"plasma_frequency_eV": 2.37, "rms_fermi_velocity_1e5_m_per_s": 3.08, "resistivity_times_mean_free_path_1e-16_ohm_m2": 28.9, "lowest_plasma_frequency_eV": 1.67, "highest_plasma_frequency_eV": 2.9, "resistivity_times_mean_free_path_along_best_axis_1e-16_ohm_m2": 20.7, "resistivity_times_mean_free_path_along_worst_axis_1e-16_ohm_m2": 51.1}, "structure": {"cell": {"a": 16.834, "b": 4.169, "c": 10.07, "beta": 108.04}, "sites": [["La", "2a", 0, 0, 0], ["La", "4i", 0.1556, 0, 0.7032], ["Pd", "2d", 0, 0.5, 0.5], ["Pd", "4i", 0.0466, 0, 0.3364], ["Pd", "4i", 0.2218, 0, 0.3919], ["Pd", "4i", 0.325, 0, 0.0342], ["Pd", "4i", 0.3722, 0, 0.7955], ["As", "4i", 0.2005, 0, 0.1264], ["As", "4i", 0.3638, 0, 0.5474], ["As", "4i", 0.4651, 0, 0.2197]], "relaxed_in": "r²SCAN", "starting_structure": "a calculated one from the Alexandria database"}, "ground_state": {"method": "r²SCAN", "program": "dft", "energy_above_hull_meV_per_atom": 0, "magnetic_order": "none"}, "notes_on_the_results": {"notes": ["The plasma frequency is 2.90 eV along b, 2.38 at 6° from a and 1.67 at 6° from the normal to the ab plane, with a root mean square of 2.37. On their own k-mesh, these sums have 0.42 states per eV and atom at the Fermi level.", "The resistivity times λ is 20.7 × 10⁻¹⁶ Ω m² along b, 27.9 at 6° from a and 51.1 at 6° from the normal to the ab plane, with a harmonic mean of 28.9."]}, "run_times": {"this_property": ["r²SCAN single point with band energies, 8 runs (18 atoms, 144 k-points): from 37 s (bands at 320 k-points) to 1.8 min (bands at 678 k-points) on 16 vCPUs, summing to 9.3 min.", "BoltzTraP2, band interpolation and Boltzmann transport, 4 runs (18 atoms): from 2 s (7 bands, 64 irreducible k-points) to 9 s (8 bands, 1,357 irreducible k-points) on 4 vCPUs (AMD EPYC), summing to 18 s.", "Together these used 2.5 vCPU-hours."]}}